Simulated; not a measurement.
{"series": "MoO2F2* + H* → MoO2F* + HF* on Mo(110)", "what_changes": "the layer that covers the face", "about": "These values are gathered from the members' own records, and the series may have further members that aren't given here. A pair of members is compared in the methods that have both. The methods disagree on it if two put it in opposite orders, each by more than any stated margin, and it's otherwise too close to tell if one is within that margin. Signs are counted likewise. A percentage is null where the mean size is within the margin. Agreement between methods doesn't show that they're right.", "quantities": [{"quantity": "the top above the reactants, in eV", "methods_and_checks": ["Plane-wave PAW DFT. rev-vdW-DF2 made the structures and vibrations, from starts that learned potentials proposed, and r²SCAN+rVV10, optB88-vdW and RPBE are single points on those structures. optB88-vdW is close kin to rev-vdW-DF2, so their agreement shows little. RPBE has no dispersion, so it binds large fragments too weakly, to the slab and to each other. A star marks what is adsorbed. Energies are electronic, with no zero-point energy unless they say so. PET-MAD ran with D3 dispersion. A covered cell keeps its whole layer, and no barrier to getting through that is counted. Against 15 barriers of small molecules on Ru, Rh, Ir and NiAl, derived from measurements (three are those of functionals that match molecular beams, one of them RPBE), the mean absolute error was 0.41 eV (46% of the mean size) in rev-vdW-DF2, 0.50 (55%) in r²SCAN+rVV10, 0.35 (39%) in optB88-vdW and 0.16 (18%) in RPBE. On average rev-vdW-DF2 put the 7 from the gas 0.56 eV (77%) too low, the 5 splittings on the surface 0.29 eV (31%) too low and the 3 recombinations 0.28 eV (22%) too high. In rev-vdW-DF2, 29 differences between them of over 0.2 eV (0.87 on average) were 58% off, and 86% had the right sign. So rev-vdW-DF2 missed our pass mark (0.2 eV and 25%, with differences under 50% off and 85% right in sign). RPBE met it. Trends between faces are barely tested. No measured case had a halogen, a precursor or a large ligand, or was on Mo or a silicide. That check is of clean faces. Among spectators only two values were checked, water's binding among O on Ru and CO's barrier to burning among O on Rh (with 0.44 of a layer, against the measured 0.5), and the mean absolute error was 0.18 eV (20% of the mean size) in rev-vdW-DF2, 0.33 (37%) in r²SCAN+rVV10, 0.18 (21%) in optB88-vdW and 0.27 (30%) in RPBE. These are too few for a pass."], "members": [{"member": "none", "note": "On the lowest proposed path DFT couldn't converge this step's saddle, so the barrier is only an estimate, which may be too high or too low.", "rev-vdW-DF2": 1.94, "r²SCAN+rVV10": 2.05, "optB88-vdW": 1.98, "RPBE": 2.0}, {"member": "H*, 12 in the cell, or 10.7 a nm²", "note": "On the lowest proposed path DFT couldn't converge this step's saddle, so the barrier is only an estimate, which may be too high or too low. Its own record lists doubts.", "rev-vdW-DF2": 1.93, "r²SCAN+rVV10": 2.0, "optB88-vdW": 1.97, "RPBE": 2.07}], "agreement": {"margin": 0.05, "all methods but RPBE": {"on_each_member's_sign": {"agree": 2, "disagree": 0}, "on_each_pair's_order": {"agree": 0, "disagree": 0, "too_close_to_tell": 1}}, "all methods": {"on_each_member's_sign": {"agree": 2, "disagree": 0}, "on_each_pair's_order": {"agree": 0, "disagree": 0, "too_close_to_tell": 1}}, "r²SCAN+rVV10 against rev-vdW-DF2": {"on_each_member's_sign": {"agree": 2, "disagree": 0}, "on_each_pair's_order": {"agree": 0, "disagree": 0, "too_close_to_tell": 1}, "mean_difference": 0.09, "mean_absolute_difference_as_percent_of_the_mean_size": 4.7, "mean_absolute_difference_in_changes_between_members_as_percent_of_their_mean_size": null}, "optB88-vdW against rev-vdW-DF2": {"on_each_member's_sign": {"agree": 2, "disagree": 0}, "on_each_pair's_order": {"agree": 0, "disagree": 0, "too_close_to_tell": 1}, "mean_difference": 0.04, "mean_absolute_difference_as_percent_of_the_mean_size": 2.1, "mean_absolute_difference_in_changes_between_members_as_percent_of_their_mean_size": null}, "RPBE against rev-vdW-DF2": {"on_each_member's_sign": {"agree": 2, "disagree": 0}, "on_each_pair's_order": {"agree": 0, "disagree": 0, "too_close_to_tell": 1}, "mean_difference": 0.1, "mean_absolute_difference_as_percent_of_the_mean_size": 5.2, "mean_absolute_difference_in_changes_between_members_as_percent_of_their_mean_size": null}}}]}